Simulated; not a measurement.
{"formula": "Gd3Cu4Sn4", "space_group": "Immm", "property": "Mössbauer parameters", "of": {"nucleus": "155Gd"}, "method": {"name": "r²SCAN", "program": "dft", "known_error": "In our tests its isomer shifts missed 17 measured ones by 0.02 mm/s on average, of a range of 0.7."}, "notes": ["The parameters are for atoms at rest. Velocities are for the γ ray of 86.5 keV. The coupling is eQVzz, for the ground level's tabulated quadrupole moment Q of +1270 mb (Stone, IAEA, INDC(NDS)-0833, 2021). A site's number counts its element's sites in the structure's order.", "The isomer shift is against a source in SmPd₃, from the density at the nucleus by a straight line that is fitted to the measured shifts of 17 sites. Thirteen of those sites are in closely related silicides, and none is in an oxide. In our tests on three metals, Vzz was 0.4 to 1.6 times the measured one.", "Spin–orbit coupling is left out, which can move the gradients at and beside Gd and Sn. In our tests it moved some heavy elements' by next to nothing, and Bi's in Bi₂Se₃ by over half.", "The gradients are those of the magnetic state, whose order, uneven filling of the orbitals or slight distortion can give a site a gradient or an asymmetry that the structure's symmetry forbids.", "The remaining notes are on the crystal's structure and ground state.", "r²SCAN can choose the wrong magnetic order in a metal."], "caution": "The crystal's structure or ground state is in some doubt; see the notes after the results.", "structure": {"cell": {"a": 4.488, "b": 6.937, "c": 14.773}, "sites": [["Gd", "2a", 0, 0, 0], ["Gd", "4j", 0.5, 0, 0.3677], ["Cu", "8l", 0, 0.3151, 0.3306], ["Sn", "4h", 0, 0.2017, 0.5], ["Sn", "4i", 0, 0, 0.2166]], "relaxed_in": "r²SCAN", "starting_structure": "a measured one from the Crystallography Open Database"}, "values": {"sites": {"Gd1": {"isomer_shift_mm_per_s": 0.55, "quadrupole_coupling_mm_per_s": -3.27, "Vzz_1e21_V_per_m2": -7.44, "asymmetry": 0.28, "Vzz_axis": "along b"}, "Gd2": {"isomer_shift_mm_per_s": 0.57, "quadrupole_coupling_mm_per_s": 2.11, "Vzz_1e21_V_per_m2": 4.79, "asymmetry": 0.32, "Vzz_axis": "along b"}}, "mean_isomer_shift_mm_per_s": 0.56}, "ground_state": {"method": "r²SCAN", "program": "dft", "energy_above_hull_meV_per_atom": 0, "magnetic_order": "antiferromagnetic", "kind_of_order_is_decided_in_this_method": false}, "notes_on_the_results": {"notes": ["No hyperfine field is given, since in our tests at Eu and Gd its contact part was 3 to 8 times the whole measured field.", "The remaining notes are on the crystal's structure and ground state.", "The magnetic order is undecided, since the lowest states are too close to rank with confidence."]}, "run_times": {"this_property": ["r²SCAN single point with electric field gradients, 2 runs (22 atoms, spin-polarised): 3.0 min (6×6×6 k-mesh) and 11 min (8×8×8 k-mesh) on 16 vCPUs (AMD EPYC)."]}}